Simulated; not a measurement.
{"formula": "RuIr3O8", "space_group": "Immm", "property": "phonon spectrum", "method": {"name": "harmonic phonons by finite displacements in r²SCAN", "program": "The DFT code for the forces and phonopy 4.13 for the interpolation, with our own scripts for the force constants and sums", "known_error": "In our tests on crystals that r²SCAN makes magnetic metals, the highest optical frequency at Γ, without any longitudinal shift, was typically 4% from the measured one and at worst 19% (12 crystals), but it gave a stable ferromagnet (hcp Co) a large imaginary mode in two programs."}, "notes": ["The force constants are from frozen waves at 5 distinct wavevectors, on a superlattice that is at least 10 Å across.", "The electrons are smeared by 0.15 eV, which weakens any anomaly that comes from the Fermi surface.", "The sums over the modes are given whether or not the crystal survives to each temperature, and leave out anharmonicity, thermal expansion, the electrons' part and the spins' part.", "The k-points can move a metal's low modes far: in our tests a denser mesh raised one by half in one metal, and made a large imaginary one real in another.", "The spectrum is that of this magnetic state, and weak moments that the real metal lacks could hide an instability.", "An instability that the Fermi surface causes between the calculated wavevectors could be missed, as could a weak one to a uniform strain.", "The Debye temperature is that of a Debye spectrum with the same mean frequency, and can lie far from the usual one, which rests on the sound waves.", "The dispersion's lines are in the reciprocal axes of the conventional cell, and run from Γ up to the wave that doubles the primitive cell. A point with * is interpolated, which is least sure for the lowest branches, and can make a real mode imaginary.", "Wavevectors q are in the reciprocal axes of the conventional cell.", "The values leave out spin–orbit coupling.", "The remaining notes are on the crystal's structure and ground state.", "Without a U, r²SCAN can turn an insulating oxide or halide with moments into a metal.", "The magnetic orders were compared without spin–orbit coupling, which is strong on Ru, and can change which is lowest.", "r²SCAN can give a metal moments that are too large, or that the real one lacks, and can choose the wrong order."], "caution": "Some of these results are doubtful; see the notes after them.", "structure": {"cell": {"a": 6.301, "b": 6.342, "c": 6.346}, "sites": [["Ru", "2a", 0, 0, 0], ["Ir", "2b", 0, 0.5, 0.5], ["Ir", "4f", 0.2509, 0.5, 0], ["O", "4i", 0, 0, 0.3077], ["O", "4j", 0.5, 0, 0.3081], ["O", "8n", 0.2493, 0.1918, 0]], "relaxed_in": "r²SCAN", "starting_structure": "an ordered model of a disordered alloy, made by putting other elements into a structure from the Materials Project or the Crystallography Open Database and relaxing it with the learned potential PET-OMat"}, "values": {"has_imaginary_modes": false, "highest_frequency_cm-1": 761, "optical_frequencies_at_gamma_cm-1": [176, 180, 184, 186, 192, 196, 250, 258, 281, 328, 338, 355, 362, 362, 396, 402, 423, 541, 565, 568, 591, 624, 636, 637, 651, 669, 695, 711, 721, 724, 726, 748, 759], "frequencies_at_zone_boundary_cm-1": {"q = (0, 0, 1)": [93, 94, 128, 142, 174, 189, 193, 207, 239, 251, 283, 290, 297, 326, 336, 347, 378, 383, 433, 447, 536, 553, 559, 581, 614, 630, 639, 651, 677, 685, 712, 721, 723, 733, 740, 753], "q = (1/2, 0, 1/2)": [106, 116, 143, 159, 179, 186, 209, 214, 229, 242, 244, 278, 308, 314, 348, 354, 397, 398, 400, 400, 539, 559, 602, 614, 617, 622, 653, 657, 671, 680, 686, 695, 709, 730, 741, 746], "q = (1/2, 1/2, 0)": [108, 118, 144, 151, 179, 199, 209, 212, 228, 230, 252, 274, 312, 312, 360, 365, 378, 381, 403, 412, 566, 573, 589, 595, 604, 616, 652, 658, 669, 678, 684, 692, 723, 736, 737, 750], "q = (0, 1/2, 1/2)": [123, 135, 146, 156, 174, 182, 185, 194, 204, 240, 291, 292, 303, 323, 325, 335, 401, 414, 420, 424, 573, 582, 588, 613, 613, 616, 625, 632, 651, 660, 704, 717, 723, 731, 741, 754]}, "dispersion_cm-1": {"(ζ, 0, 0)": {"ζ = 0": [0, 0, 0, 176, 180, 184, 186, 192, 196, 250, 258, 281, 328, 338, 355, 362, 362, 396, 402, 423, 541, 565, 568, 591, 624, 636, 637, 651, 669, 695, 711, 721, 724, 726, 748, 759], "ζ = 1/2*": [93, 98, 133, 134, 192, 209, 209, 211, 225, 243, 257, 277, 278, 326, 331, 367, 387, 390, 404, 405, 536, 573, 574, 580, 640, 649, 655, 655, 660, 677, 688, 692, 722, 735, 744, 750], "ζ = 1": [93, 94, 128, 142, 174, 189, 193, 207, 239, 251, 283, 290, 297, 326, 336, 347, 378, 383, 433, 447, 536, 553, 559, 581, 614, 630, 639, 651, 677, 685, 712, 721, 723, 733, 740, 753]}, "(0, ζ, 0)": {"ζ = 0": [0, 0, 0, 176, 180, 184, 186, 192, 196, 250, 258, 281, 328, 338, 355, 362, 362, 396, 402, 423, 541, 565, 568, 591, 624, 636, 637, 651, 669, 695, 711, 721, 724, 726, 748, 759], "ζ = 1/2*": [63, 87, 159, 165, 181, 185, 188, 189, 219, 231, 280, 284, 301, 328, 331, 359, 372, 417, 421, 426, 544, 581, 581, 596, 610, 613, 637, 647, 661, 677, 709, 720, 724, 732, 738, 761], "ζ = 1": [93, 94, 128, 142, 174, 189, 193, 207, 239, 251, 283, 290, 297, 326, 336, 347, 378, 383, 433, 447, 536, 553, 559, 581, 614, 630, 639, 651, 677, 685, 712, 721, 723, 733, 740, 753]}, "(0, 0, ζ)": {"ζ = 0": [0, 0, 0, 176, 180, 184, 186, 192, 196, 250, 258, 281, 328, 338, 355, 362, 362, 396, 402, 423, 541, 565, 568, 591, 624, 636, 637, 651, 669, 695, 711, 721, 724, 726, 748, 759], "ζ = 1/2*": [54, 86, 159, 165, 178, 179, 186, 201, 214, 232, 284, 294, 295, 327, 342, 353, 368, 405, 421, 439, 528, 566, 597, 600, 622, 624, 635, 651, 656, 676, 705, 718, 726, 728, 748, 749], "ζ = 1": [93, 94, 128, 142, 174, 189, 193, 207, 239, 251, 283, 290, 297, 326, 336, 347, 378, 383, 433, 447, 536, 553, 559, 581, 614, 630, 639, 651, 677, 685, 712, 721, 723, 733, 740, 753]}}, "density_of_states": {"bin_width_cm-1": 40, "percent_of_modes": [0, 1, 3, 6, 10, 6, 5, 7, 6, 5, 7, 0, 0, 2, 8, 8, 10, 7, 10, 0]}, "mean_frequency_cm-1": 437, "mean_frequency_by_element_cm-1": {"Ru": 272, "Ir": 211, "O": 543}, "debye_temperature_of_the_mean_frequency_K": 838, "widest_gap_cm-1": 81, "branch_groups": [{"branches": 20, "range_cm-1": [0, 447], "kinetic_energy_percent": {"Ir": 43, "O": 43, "Ru": 14}}, {"branches": 16, "range_cm-1": [528, 761], "kinetic_energy_percent": {"O": 96}}], "zero_point_energy_meV_per_atom": 81.3, "vibrational_free_energy_meV_per_atom": {"50 K": 81, "100 K": 80, "200 K": 74, "298 K": 62, "600 K": -9, "1000 K": -156}, "vibrational_entropy_J_per_K_mol_atoms": {"50 K": 0.6, "100 K": 2.9, "200 K": 9.1, "298 K": 15.0, "600 K": 29.1, "1000 K": 41.0}, "isochoric_heat_capacity_J_per_K_mol_atoms": {"50 K": 1.6, "100 K": 5.6, "200 K": 12.6, "298 K": 17.1, "600 K": 22.4, "1000 K": 24.0}, "isochoric_specific_heat_at_298_K_J_per_g_K": 0.255, "mean_on_site_force_constant_N_per_m": {"Ru": 523, "Ir": 660, "O": 305}, "rms_displacement_along_one_axis_at_298_K_Å": {"Ru": 0.045, "Ir": 0.043, "O": 0.062}, "rms_displacement_along_one_axis_at_0_K_Å": {"Ru": 0.027, "Ir": 0.023, "O": 0.048}, "rms_displacement_by_axis_at_298_K_Å": {"Ru": {"a": 0.042, "b": 0.046, "c": 0.048}, "Ir": {"a": 0.039, "b": 0.045, "c": 0.044}, "O": {"a": 0.055, "b": 0.067, "c": 0.065}}}, "ground_state": {"method": "r²SCAN", "program": "dft", "energy_above_hull_meV_per_atom": 0, "magnetic_order": "ferromagnetic"}, "notes_on_the_results": {"notes": ["The zone's boundary is listed only where a wave doubles the cell. The softest mode there has 79% of its kinetic energy on Ir and 12% on Ru, and moves the atoms mostly along b.", "It's calculated as a metal, without LO–TO splitting, so if the real crystal has a gap, the top of each band of modes may be too low.", "The forces are those of its calculated ferromagnetic order at 0 K."]}, "run_times": {"this_property": ["r²SCAN single point, 56 runs (spin-polarised): from 19 s (12 atoms, 768 k-points) to 5.1 min (24 atoms, 384 k-points) on 16 vCPUs, summing to 2.2 h.", "phonopy, phonon spectrum and thermal properties from given force constants (12 atoms): 2 s on 4 vCPUs (AMD EPYC).", "phonopy, phonon density of states from given force constants (12 atoms): 2 s on 4 vCPUs (AMD EPYC).", "phonopy, phonon dispersion from given force constants (12 atoms): 2 s on 4 vCPUs (AMD EPYC).", "Together these used 35 vCPU-hours."]}}